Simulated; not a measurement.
{"title": "On GaF₃(01-12) with one added GaF₃ unit, one Ga atom takes 2 acac in exchange for the surface's halide", "sort": "ligand exchange", "process": "A model of a step in thermal atomic layer etching. Materials and reagents are varied systematically, so this pair needn't be a known or workable etch.", "surface": "GaF₃(01-12) with one added GaF₃ unit. The reacting atom is the added Ga. It starts with 6 F as neighbours, of which 1 F is terminal.", "notation": "Each energy is that of its equation's right side less the left, so it's negative where energy is released. What isn't in square brackets is a gas. acac is acetylacetonate.", "series": [{"series": "On fluorides and fluorinated surfaces, a metal atom takes 2 acac in exchange for the surface's halide", "what_changes": "the surface", "here": "GaF₃(01-12) with one added GaF₃ unit"}, {"series": "On surfaces of GaF₃, a metal atom takes 2 acac in exchange for the surface's halide", "what_changes": "the face or the site", "here": "GaF₃(01-12) with one added GaF₃ unit"}, {"series": "On GaF₃(01-12) with one added GaF₃ unit, one Ga atom takes 2 of an anionic ligand in exchange for the surface's halide", "what_changes": "the ligand", "here": "acac"}, {"series": "On GaF₃(01-12) with one added GaF₃ unit, one Ga atom takes one acac after another", "what_changes": "their number", "here": 2}], "method": {"slab": "The slab was cut from the crystal, at r²SCAN+rVV10's lattice, as a stoichiometric and nonpolar one whose ending the learned potential PET-MAD chose. Both its sides were relaxed in r²SCAN+rVV10 before its lowest atoms were held. One formula unit was then put on top, in the lowest place that the potential found, as a model of a rough surface. For this record DFT relaxed all but the 56 held atoms of the slab's 196 (Ga₄₉F₁₄₇), in a periodic cell of 14.21 by 14.21 Å at 86° (2.01 nm²) that is 32.5 Å high.", "dft": "Plane-wave PAW DFT in our DFT code, with a cutoff of 570 eV (around which the plane waves fade out), the Γ point alone, Gaussian smearing of 0.02 eV and a dipole correction. Each gas is one molecule in a box, at the same cutoff. Structures were converged on r²SCAN+rVV10's own forces, to 0.03 eV/Å unless a doubt says otherwise, by our optimiser, in which a learned potential only chooses the next point. Each energy is then a single point with a search for lower electronic states, magnetic ones included. The values in HSE06-D3(BJ), rev-vdW-DF2, RPBE and ωB97M-V are such single points on r²SCAN+rVV10's structures, and not those methods' own minima or saddles. RPBE has no dispersion term, so can put a state that dispersion binds, as it does a large adsorbed molecule, far too high.", "search": "Each changed surface was searched with the potential PET-MAD-S 1.6, learned from r²SCAN without spin, with D3(BJ) added, in 192 to 528 relaxations from random starts, short hot dynamics, ligands placed anew and hops of anions. Only forms in which every ligand is whole and bonded to the reacting atom, and no other metal atom has moved by over 1.6 Å, were counted. Those counts include a deeper search, from new starts and with more moves of anions, for the surface with 2 acac on its Ga atom and 2 F fewer and the surface without its Ga atom and 3 F. The vacancy was also searched without the limit on moves, which gained 0.1 eV at most. Molecules' shapes and spins were searched with the learned potential OrbMol-v2. DFT relaxed the lowest one or few of each, and its own lowest is given. A lower form may exist.", "crystal": "The bulk crystal is GaF₃ in the space group R-3c, relaxed in r²SCAN+rVV10, with a 5×5×5 mesh of k-points."}, "known_errors": ["This sort missed our check against the temperatures at which chlorosilanes and TiCl₄ begin to etch fluoride powders, which tests only an order. Over 17 cases, the energy of an atom's whole removal from one flat face in r²SCAN+rVV10 put 28 of 38 like pairs (74%) in the measured order, where the mark was 75% and chance gives 50%. Those cases rest on seven slabs, and no other ligand or sort of surface was tested.", "A search with twice the effort and another seed led DFT to a form of one of the changed surfaces over 0.1 eV lower in 11 of 46 repeated cases (by up to 1.33 eV). Those repeats were made without any deeper search. On halides, slabs with 1.5 to 2.1 times the atoms changed 12 cases' energies by 0.076 eV on average (2.1% of their mean size), and by at most 0.22. VASP, on the same structures and where it found the same total moments, changed 26 cases' energies by 0.035 eV on average (1.3% of their mean size), and by at most 0.18. A finer k-mesh changed 24 cases' energies by 0.007 eV on average (0.2% of their mean size), and by at most 0.08.", "With two or more ligands on the atom, one search alone can miss a far lower form. ", "Molecules and crystals passed our check of the changes between like cases, against measured or tabulated enthalpies, which include the vibrations that these energies lack. r²SCAN+rVV10's mean errors, with their shares of the enthalpies' mean size, were 0.17 eV (5%) for 19 sublimations of halides, 0.10 eV (9%) for 13 gaseous dimers and adducts, 0.31 eV (33%) for 9 gas reactions that each exchange two to four F for Cl (half of it from InF₃ alone) and 0.33 eV (35%) for 4 reactions that form gaseous acetylacetonates. In the first two groups its values mostly lie above the enthalpies. On r²SCAN+rVV10's structures the four shares were 4, 8, 50 and 52% in HSE06-D3(BJ); 11, 10, 39 and 46% in rev-vdW-DF2; 43, 42, 41 and 53% in RPBE; 4, 5, 35 and 24% in ωB97M-V.", "Energies are electronic ones, extrapolated to no smearing, with no zero-point, thermal or entropy terms and no spin–orbit coupling. They hold for this slab and coverage, and the slab's size wasn't varied for this case.", "These are differences between minima. No barrier was calculated, nor any decomposition of the ligands, and each gas is the one written molecule, though some would condense or form larger ones."], "values": [{"quantity": "energy to take up the last ligand from its acid", "definition": "[the surface with 1 acac on its Ga atom and 1 F fewer] + Hacac → [the surface with 2 acac on its Ga atom and 2 F fewer] + HF", "eV": {"r²SCAN+rVV10": -0.76, "HSE06-D3(BJ)": -0.97, "rev-vdW-DF2": -0.83, "RPBE": -0.63, "ωB97M-V": -0.88}, "agreement": "The 4 methods with dispersion agree on the sign, and span 0.21 eV, or 28% of r²SCAN+rVV10's value. RPBE, without dispersion, has the same sign as r²SCAN+rVV10."}, {"quantity": "energy for the atom to leave with its ligands", "definition": "[the surface with 2 acac on its Ga atom and 2 F fewer] → [the surface without its Ga atom and 3 F] + GaF(acac)₂", "eV": {"r²SCAN+rVV10": 3.53, "HSE06-D3(BJ)": 3.15, "rev-vdW-DF2": 2.83, "RPBE": 0.67, "ωB97M-V": 3.48}, "agreement": "The 4 methods with dispersion agree on the sign, and span 0.70 eV, or 20% of r²SCAN+rVV10's value. RPBE, without dispersion, has the same sign as r²SCAN+rVV10."}, {"quantity": "energy for the atom to leave as its plain halide", "definition": "[the starting surface] → [the surface without its Ga atom and 3 F] + GaF₃", "eV": {"r²SCAN+rVV10": 3.0, "HSE06-D3(BJ)": 2.49, "rev-vdW-DF2": 2.16, "RPBE": 0.95, "ωB97M-V": 2.8}, "agreement": "The 4 methods with dispersion agree on the sign, and span 0.84 eV, or 28% of r²SCAN+rVV10's value. RPBE, without dispersion, has the same sign as r²SCAN+rVV10."}, {"quantity": "energy of the whole removal from this site", "definition": "[the starting surface] + 2 Hacac → [the surface without its Ga atom and 3 F] + GaF(acac)₂ + 2 HF", "eV": {"r²SCAN+rVV10": 1.87, "HSE06-D3(BJ)": 1.43, "rev-vdW-DF2": 1.32, "RPBE": 0.5, "ωB97M-V": 1.62}, "agreement": "The 4 methods with dispersion agree on the sign, and span 0.55 eV, or 29% of r²SCAN+rVV10's value. RPBE, without dispersion, has the same sign as r²SCAN+rVV10."}, {"quantity": "energy of the whole removal from the bulk crystal", "definition": "[one Ga atom's share of the bulk crystal] + 2 Hacac → GaF(acac)₂ + 2 HF", "eV": {"r²SCAN+rVV10": 1.8, "HSE06-D3(BJ)": 1.47, "rev-vdW-DF2": 1.38, "RPBE": 0.69, "ωB97M-V": 1.57}, "agreement": "The 4 methods with dispersion agree on the sign, and span 0.42 eV, or 23% of r²SCAN+rVV10's value. RPBE, without dispersion, has the same sign as r²SCAN+rVV10."}, {"quantity": "energy to take up the last ligand from another reagent", "definition": "[the surface with 1 acac on its Ga atom and 1 F fewer] + Sn(acac)₂ → [the surface with 2 acac on its Ga atom and 2 F fewer] + SnF(acac)", "eV": {"r²SCAN+rVV10": -0.98, "HSE06-D3(BJ)": -1.2, "rev-vdW-DF2": -1.1, "RPBE": -1.2, "ωB97M-V": -1.02}, "agreement": "The 4 methods with dispersion agree on the sign, and span 0.22 eV, or 22% of r²SCAN+rVV10's value. RPBE, without dispersion, has the same sign as r²SCAN+rVV10."}, {"quantity": "energy of the whole removal from this site by that reagent", "definition": "[the starting surface] + 2 Sn(acac)₂ → [the surface without its Ga atom and 3 F] + GaF(acac)₂ + 2 SnF(acac)", "eV": {"r²SCAN+rVV10": 1.42, "HSE06-D3(BJ)": 0.97, "rev-vdW-DF2": 0.79, "RPBE": -0.63, "ωB97M-V": 1.33}, "agreement": "The 4 methods with dispersion agree on the sign, and span 0.63 eV, or 44% of r²SCAN+rVV10's value. RPBE, without dispersion, has the opposite sign to r²SCAN+rVV10."}], "notes": ["In the search for the surface with 2 acac on its Ga atom and 2 F fewer, the learned potential met a form 0.14 eV below its own lowest, in which a ligand was no longer bonded to the reacting atom, and which DFT didn't calculate. That form was passed over, so the state may be metastable."], "states": {"about": "All of these are r²SCAN+rVV10's, unless a key names another method. An atom's number is its place in the cell, and a bonded neighbour is any atom within about 1.3 times the sum of the covalent radii. A slab's gap and edges are those of the whole thin slab at its k-points, surface states and underside included, so they aren't the material's own. Where a molecule has no bound empty level, its LUMO is a state of its box. The dipole is the whole cell's, and is positive where its positive end is on top. Numbers differ from state to state. Positions are those of the reacting atom, its ligands and their bonded neighbours, or of the atoms around a vacancy, with the vacuum along +z.", "each": [{"state": "the starting surface", "formula": "Ga₄₉F₁₄₇", "bonded_neighbours_Å": {"Ga193": "F195 1.72, F194 1.91, F196 1.93, F177 1.97, F184 1.98, F172 2.29"}, "bonds_that_tie_it_to_the_surface_Å": {"Ga193": [1.91, 1.93, 1.97, 1.98, 2.29]}, "bader_charges_e": {"Ga193": 2.18}, "gap_eV": {"r²SCAN+rVV10": 4.47, "HSE06-D3(BJ)": 6.02}, "band_edges_from_the_vacuum_eV": {"r²SCAN+rVV10": {"highest_filled": -10.18, "lowest_empty": -5.71}, "HSE06-D3(BJ)": {"highest_filled": -11.37, "lowest_empty": -5.35}}, "dipole_e_Å": 0.08, "positions_Å": "F172 0.56 9.53 14.96; F177 -1.67 8.30 16.71; F184 1.10 10.98 16.79; Ga193 -0.15 9.48 17.13; F194 -1.40 10.79 16.54; F195 -0.20 9.50 18.85; F196 1.08 8.05 16.71"}, {"state": "the surface with 1 acac on its Ga atom and 1 F fewer", "formula": "Ga₄₉C₅H₇O₂F₁₄₆", "other_starts_relaxed_by_dft_lie_higher_by_eV": [0.14, 0.37, 0.4], "bonded_neighbours_Å": {"Ga192": "F194 1.74, F193 1.90, F195 1.95, F176 1.98, F171 2.08, O196 2.09"}, "bonds_that_tie_it_to_the_surface_Å": {"Ga192": [1.9, 1.95, 1.98, 2.08]}, "ligands'_bonds_to_metal_atoms_Å": ["acac: O196–Ga48 1.97, O196–Ga192 2.09, O202–Ga47 1.92"], "rise_from_its_starting_place_Å": -0.09, "bader_charges_e": {"Ga192": 2.16, "O196": -1.24, "O202": -1.26, "sum over the ligands": -0.52}, "gap_eV": {"r²SCAN+rVV10": 3.1, "HSE06-D3(BJ)": 4.0}, "dipole_e_Å": 1.28}, {"state": "the surface with 2 acac on its Ga atom and 2 F fewer", "formula": "Ga₄₉C₁₀H₁₄O₄F₁₄₅", "other_starts_relaxed_by_dft_lie_higher_by_eV": [0.56, 0.57, 0.58], "bonded_neighbours_Å": {"Ga193": "O209 1.82, O201 1.85, O195 1.89, F194 1.89, F184 2.04"}, "bonds_that_tie_it_to_the_surface_Å": {"Ga193": [1.89, 2.04]}, "ligands'_bonds_to_metal_atoms_Å": ["acac: O195–Ga193 1.89, O201–Ga193 1.85", "acac: O209–Ga193 1.82, O215–Ga47 1.89"], "rise_from_its_starting_place_Å": 0.94, "bader_charges_e": {"Ga193": 2.1, "O195": -1.22, "O201": -1.22, "O209": -1.26, "O215": -1.23, "sum over the ligands": -1.11}, "gap_eV": {"r²SCAN+rVV10": 2.47, "HSE06-D3(BJ)": 3.35}, "band_edges_from_the_vacuum_eV": {"r²SCAN+rVV10": {"highest_filled": -6.66, "lowest_empty": -4.18}, "HSE06-D3(BJ)": {"highest_filled": -7.16, "lowest_empty": -3.81}}, "dipole_e_Å": 1.77, "positions_Å": "Ga47 1.74 14.82 14.93; F184 1.04 11.65 16.68; Ga193 -0.20 10.81 18.07; F194 -1.44 10.98 16.65; O195 -1.53 9.92 19.06; C196 -1.53 8.65 19.25; C197 -2.79 8.09 19.81; C198 -0.44 7.81 18.97; C199 0.79 8.24 18.49; C200 1.92 7.29 18.33; O201 1.07 9.47 18.16; H202 -2.66 7.09 20.21; H203 -3.52 8.06 18.99; H204 -3.18 8.77 20.57; H205 -0.55 6.75 19.16; H206 1.56 6.27 18.15; H207 2.51 7.29 19.26; H208 2.60 7.62 17.55; O209 0.01 12.28 19.14; C210 -0.30 13.51 18.80; C211 -1.66 13.95 19.21; C212 0.55 14.32 18.09; C213 1.87 13.97 17.72; C214 2.78 13.18 18.59; O215 2.40 14.40 16.64; H216 -1.78 13.76 20.28; H217 -2.42 13.34 18.70; H218 -1.85 15.00 18.99; H219 0.13 15.23 17.67; H220 2.37 12.99 19.57; H221 3.72 13.75 18.66; H222 3.02 12.24 18.10"}, {"state": "Hacac", "formula": "C₅H₈O₂", "bonded_neighbours_Å": {"H1": "O8 1.03"}, "bader_charges_e": {"H1": 0.65, "O8": -1.2}}, {"state": "HF", "formula": "HF", "bonded_neighbours_Å": {"H1": "F2 0.92"}, "bader_charges_e": {"H1": 0.72, "F2": -0.72}}, {"state": "the surface without its Ga atom and 3 F", "formula": "Ga₄₈F₁₄₄", "other_starts_relaxed_by_dft_lie_higher_by_eV": [0.28, 0.46], "bonded_neighbours_Å": {"F172": "Ga44 1.84, Ga48 1.94", "F184": "Ga48 1.74", "F177": "Ga15 1.74", "Ga44": "F173 1.83, F96 1.84, F172 1.84, F171 1.85, F175 1.85", "Ga29": "F78 1.83, F135 1.84, F116 1.84, F77 1.85, F97 1.85"}, "gap_eV": {"r²SCAN+rVV10": 4.49, "HSE06-D3(BJ)": 6.03}, "dipole_e_Å": 0.01, "positions_Å": "Ga29 -2.14 11.32 14.68; Ga44 1.17 7.77 14.68; F172 1.01 9.45 15.44; F177 -2.69 8.33 16.70; F184 1.10 11.87 16.70"}, {"state": "GaF(acac)₂", "formula": "GaC₁₀H₁₄O₄F", "bonded_neighbours_Å": {"Ga1": "F2 1.76, O17 1.90, O3 1.90, O9 1.96, O23 1.96"}, "bader_charges_e": {"Ga1": 2.07, "F2": -0.76, "O3": -1.24, "O9": -1.23, "O17": -1.24, "O23": -1.23}, "homo_lumo_gap_eV": {"r²SCAN+rVV10": 3.82, "HSE06-D3(BJ)": 4.66}, "positions_Å": "Ga1 10.87 10.26 9.86; F2 11.36 9.17 8.55; O3 12.23 11.19 10.81; C4 12.86 12.24 10.42; C5 14.02 12.62 11.29; C6 12.53 13.01 9.31; C7 11.41 12.76 8.50; C8 11.10 13.67 7.35; O9 10.61 11.79 8.66; H10 14.72 11.78 11.32; H11 13.66 12.77 12.31; H12 14.52 13.51 10.94; H13 13.14 13.87 9.09; H14 11.80 14.50 7.27; H15 10.08 14.05 7.47; H16 11.11 13.09 6.43; O17 9.02 10.43 10.23; C18 8.28 9.61 10.89; C19 6.82 9.91 10.83; C20 8.75 8.52 11.62; C21 10.11 8.23 11.78; C22 10.54 7.07 12.63; O23 11.06 8.89 11.25; H24 6.64 10.92 11.20; H25 6.22 9.20 11.40; H26 6.49 9.89 9.78; H27 8.03 7.90 12.12; H28 11.22 7.43 13.40; H29 11.09 6.37 12.01; H30 9.69 6.56 13.09"}, {"state": "GaF₃", "formula": "GaF₃", "bonded_neighbours_Å": {"Ga1": "F4 1.72, F2 1.72, F3 1.72"}, "bader_charges_e": {"Ga1": 2.07, "F4": -0.69}}, {"state": "Sn(acac)₂", "formula": "SnC₁₀H₁₄O₄", "bonded_neighbours_Å": {"Sn1": "O8 2.15, O22 2.15, O2 2.26, O16 2.26"}, "bader_charges_e": {"Sn1": 1.45, "O22": -1.25}}, {"state": "SnF(acac)", "formula": "SnC₅H₇O₂F", "bonded_neighbours_Å": {"Sn1": "F2 1.96, O9 2.13, O3 2.13"}, "bader_charges_e": {"Sn1": 1.44, "F2": -0.76, "O9": -1.25}}]}, "run_times": ["r²SCAN+rVV10 relaxation in our DFT code, with the learned potential PET-MAD choosing the steps, 15 runs (192 to 222 atoms): 109 to 1,167 s each on 16 vCPUs (AMD EPYC, Intel Xeon).", "r²SCAN+rVV10 single point in our DFT code, with a search for lower electronic states, 15 runs (192 to 222 atoms): 132 to 500 s each on 16 vCPUs (AMD EPYC, Intel Xeon).", "search for low forms with the learned potential PET-MAD and D3(BJ), 8 runs (192 to 222 atoms): 2,551 to 6,271 s each on 16 vCPUs (AMD EPYC, Intel Xeon).", "rev-vdW-DF2 single point in our DFT code, with a search for lower electronic states, 5 runs (192 to 222 atoms): 103 to 450 s each on 16 vCPUs (AMD EPYC, Intel Xeon).", "RPBE single point in our DFT code, with a search for lower electronic states, 5 runs (192 to 222 atoms): 83 to 146 s each on 16 vCPUs (AMD EPYC, Intel Xeon).", "HSE06-D3(BJ) single point in our DFT code, with a search for lower electronic states, 3 runs (192 to 196 atoms): 747 to 936 s each on 16 vCPUs (Intel Xeon).", "a run of our DFT code that needed more memory, 3 runs (192 to 196 atoms): 757 to 2,303 s each on 16 vCPUs (AMD EPYC, Intel Xeon).", "ωB97M-V single point in our DFT code, with a search for lower electronic states, 4 runs (192 to 209 atoms): 1,040 to 5,273 s each on 32 vCPUs (AMD EPYC, Intel Xeon).", "HSE06-D3(BJ) single point in our DFT code, with a search for lower electronic states (209 atoms): 789 s on 32 vCPUs (Intel Xeon).", "HSE06-D3(BJ) single point in our DFT code, with a search for lower electronic states (222 atoms): 29 s on one H100.", "ωB97M-V single point in our DFT code, with a search for lower electronic states (222 atoms): 79 s on one H100.", "search for a molecule's low forms with the learned potential OrbMol-v2, 6 runs (2 to 30 atoms): 16 to 932 s each on 8 vCPUs (AMD EPYC).", "r²SCAN+rVV10 relaxation of a molecule in our DFT code, with the learned potential OrbMol-v2 choosing the steps, 6 runs (2 to 30 atoms): 12 to 823 s each on 16 vCPUs (AMD EPYC).", "r²SCAN+rVV10 single point of a molecule in our DFT code, with a search for lower electronic states, 4 runs (2 to 16 atoms): 29 to 53 s each on 8 vCPUs (AMD EPYC).", "rev-vdW-DF2 single point of a molecule in our DFT code, with a search for lower electronic states, 4 runs (2 to 16 atoms): 18 to 34 s each on 8 vCPUs (AMD EPYC).", "RPBE single point of a molecule in our DFT code, with a search for lower electronic states, 4 runs (2 to 16 atoms): 9 to 20 s each on 8 vCPUs (AMD EPYC).", "HSE06-D3(BJ) single point of a molecule in our DFT code, with a search for lower electronic states, 3 runs (15 to 29 atoms): 13 to 19 s each on one H200.", "ωB97M-V single point of a molecule in our DFT code, with a search for lower electronic states, 4 runs (15 to 30 atoms): 21 to 30 s each on one H200.", "HSE06-D3(BJ) single point of a molecule in our DFT code, with a search for lower electronic states, 2 runs (2 to 4 atoms): 19 to 23 s each on 8 vCPUs (AMD EPYC).", "ωB97M-V single point of a molecule in our DFT code, with a search for lower electronic states, 2 runs (2 to 4 atoms): 61 to 66 s each on 8 vCPUs (AMD EPYC).", "r²SCAN+rVV10 single point of a molecule in our DFT code, with a search for lower electronic states, 2 runs (29 to 30 atoms): 47 to 94 s each on 16 vCPUs (AMD EPYC).", "rev-vdW-DF2 single point of a molecule in our DFT code, with a search for lower electronic states, 2 runs (29 to 30 atoms): 32 to 40 s each on 16 vCPUs (AMD EPYC).", "RPBE single point of a molecule in our DFT code, with a search for lower electronic states, 2 runs (29 to 30 atoms): 17 to 24 s each on 16 vCPUs (AMD EPYC).", "HSE06-D3(BJ) single point of a molecule in our DFT code, with a search for lower electronic states (30 atoms): 14 s on one H100.", "r²SCAN+rVV10 single point of the bulk crystal in our DFT code, with a search for lower electronic states (8 atoms): 5 s on 16 vCPUs (AMD EPYC).", "rev-vdW-DF2 single point of the bulk crystal in our DFT code, with a search for lower electronic states (8 atoms): 5 s on 16 vCPUs (AMD EPYC).", "RPBE single point of the bulk crystal in our DFT code, with a search for lower electronic states (8 atoms): 4 s on 16 vCPUs (AMD EPYC).", "HSE06-D3(BJ) single point of the bulk crystal in our DFT code, with a search for lower electronic states (8 atoms): 56 s on 16 vCPUs (AMD EPYC).", "ωB97M-V single point of the bulk crystal in our DFT code, with a search for lower electronic states (8 atoms): 18 s on one H200."]}